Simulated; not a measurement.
{"title": "Selective deposition: HfCp(NMe₂)₃ [(cyclopentadienyl)tris(dimethylamido)hafnium] on a layer of the inhibitor Hacac [acetylacetone (enol)] on bare Ru(0001)", "layer": {"each_molecule_binds_by": "Hacac → C₅H₇O₂* + ½ H₂", "molecules_in_the_full_cell": 4, "molecules_per_nm2": 2.5, "note": "The layer is taken as given here, whether or not it would form and last at a process's temperature."}, "notation": "A star marks what is bound to the surface, and an inhibitor's group is written as its formula in square brackets.", "series": [{"series": "Selective deposition: HfCp(NMe₂)₃ [(cyclopentadienyl)tris(dimethylamido)hafnium] on a layer of Hacac [acetylacetone (enol)] on each surface", "what_changes": "the surface"}, {"series": "Selective deposition: each precursor on a layer of Hacac [acetylacetone (enol)] on bare Ru(0001)", "what_changes": "the precursor"}, {"series": "Selective deposition: HfCp(NMe₂)₃ [(cyclopentadienyl)tris(dimethylamido)hafnium] on a layer of each inhibitor on bare Ru(0001)", "what_changes": "the inhibitor"}], "method": {"slab": "The slab was cut from the bulk crystal, with 4 atomic layers. The lowest 2 are held at the bulk's places. Its pattern was then repeated in a wider cell. Learned potentials proposed the layer's packing. For this record DFT relaxed all but the 50 held atoms of the slab's 156 (Ru₁₀₀C₂₀H₂₈O₈), in a periodic cell of 13.49 by 13.49 Å at 120° (1.57 nm²) that is 30 Å high. Those atoms and that height are the full layer's.", "dft": "Plane-wave PAW DFT, with a cutoff of 540 eV (around which the plane waves fade out), a 2×2 mesh of k-points shifted from Γ by 0.5 and 0.5 of a step, Gaussian smearing of 0.2 eV and a dipole correction. Each gas is one molecule in a box, at the same cutoff. Structures were converged on r²SCAN+rVV10's own forces, to 0.05 eV/Å, or at worst 0.1, unless a doubt says otherwise, by our optimiser, in which a learned potential only chooses the next point. Each energy is then a single point with a search for lower electronic states, magnetic ones included. The values in optB88-vdW and rev-vdW-DF2 are such single points on r²SCAN+rVV10's structures, and not those methods' own minima or saddles.", "search": "The structures were proposed by the potential PET-MAD (PET-MAD-S 1.6, learned from r²SCAN without spin), with D3(BJ) added. For binding, the whole precursor was dropped on the layer from up to 30 starts, and the lowest were briefly annealed with the layer. A reaction's own start counts as bound too, unless the potential's way in to it has a hump that would hinder it. A lower start behind such a hump is noted, or listed as a reaction if it binds by over 1.8 eV. Each search's energies count from the lowest, in DFT, of a few forms of the layer alone, among them any lower one that it had itself made. These reactions were searched, unless a note says otherwise: the sort that is fastest on the clean face and up to two others, at the roomiest places that the layer leaves, and the likeliest of a few sorts of attack on the inhibitor. For each, the precursor was lowered into the layer from up to 30 starts, held with its bonds half made, and annealed. The lowest structures were climbed to saddles, or scanned along those bonds. Where the top was low, the precursor was also drawn back out by stages, to look for a higher point on its way in. DFT then converged the best path's top and its products, but didn't follow the path between them. A saddle has a negative curvature in DFT along the reacting bonds, and may have soft unstable motions besides. Where none was reached, the top is a structure that springs held, without the springs' energy, which can lie above or below the true saddle. Where the way in has a top too, the values are for the one whose free energy at 500 K is estimated to be higher, and each rate takes whichever is higher by its own method and temperature. A second learned potential also annealed some of the best structures, and its structure is used where DFT found that clearly lower. A lower pose or path, or another reaction altogether, may exist.", "states": "All of these are r²SCAN+rVV10's, unless a key names another method. An atom's number is its place in the cell, and a bonded neighbour is any atom within about 1.3 times the sum of the covalent radii, which at a saddle can be a mere contact. Energies count from the surface before the step, with any arriving gas far away. The dipole is the whole cell's, and is positive where its positive end is on top. The room above a site is the mean distance to the inhibitors' nearest heavy atom from points 1.5, 3 and 4.5 Å above it, each counted up to 6 Å. Positions are those of the precursor and the atoms that hold it, with the vacuum along +z.", "rates": "Rates are by transition-state theory, from each named method's energies on r²SCAN+rVV10's structures, with a value for each temperature. The spread is the range of the methods' logarithms. rev-vdW-DF2 and optB88-vdW are close kin, so their agreement shows little. Gases are ideal, with their translation, rigid rotation, symmetry number and spin. Estimated vibrations come from a rule of ours, which turns a gas's rigid motions into soft vibrations and is fitted to calculated ones, so their prefactors are only typical ones. On 919 calculated states, most of them outside that fit, it misses the free energy's thermal part by 12% on average (about 13-fold in a rate at 280 °C), and by far more with bulky ligands, so it's shifted to match a like calculated state where there is one. For a bulky precursor that is bonded or reacting on an insulator's layer, that shift instead comes from fits of ours to how tightly its structure is held, made on about 4,000 calculated states. With each face left out in turn, they miss those states' thermal part by 5% on average (about threefold in a rate at 250 °C). They're less sure in the most crowded states, and at a top that is no saddle. On a conductor's layer the same fits are used, and are less sure, since they were made on insulators. They're corrected there by half of their mean miss on the clean face, for that precursor or else for others. Every site is taken to cover 0.2 nm², to match the calculated one, to ignore its neighbours and to trap each molecule that strikes it while it's empty. Desorption follows from that by detailed balance. “At once” marks a constant over kT/h, about 10¹³ s⁻¹, where this theory fails and no spread is given. A reaction's rate is how fast an unreacted site is converted for good, if that were its only reaction. A product can fall back until its by-product leaves, or until a further step uses it up, which is assumed to take a second. Only the time that a site spends unreacted is counted, so a rate can exceed that step's. An H atom that splits off an arriving molecule on a metal is assumed not to return. The rate includes the wait for a molecule, so it can't exceed the collisions, and methods that all reach that limit may still differ on the barrier. Tunnelling, other conformers and a weakly bound molecule's free gliding are left out, so the spread isn't the whole error. These are single steps on an ideal face, and not rates of growth."}, "known_errors": ["This method's transition states missed our check against measurements: r²SCAN+rVV10 put 18 of 19, mostly of small molecules on silicon and metals, lower against the gas than experiments do, and was off by 0.38 eV on average (76% of their mean size, or 3.7 decades in a rate at 250 °C), and rev-vdW-DF2 by 0.30 eV (59%). A second check judged r²SCAN+rVV10's mean errors by pass marks that we fixed beforehand. Its measurements are mostly of small molecules, and its desorptions mostly of weakly bound ones, near 200 K. The 55 free-energy barriers to desorption from metals were 22% off, mostly too high, which passes, but is no better than guessing one value for all (rev-vdW-DF2 was 30% off, mostly too low, and misses). Without Au and Ag r²SCAN+rVV10's error is 32%, which would miss. The 31 on bare oxides and graphite were 18% off, which passes (rev-vdW-DF2 was 29% off, and misses). The 20 prefactors of desorption were 1.5 decades off, mostly too high, which only just passes, but is no better than guessing one value for all. The 16 free-energy barriers to a first reaction on metals were 26% off, mostly too low, which misses (rev-vdW-DF2 was 26% off, mostly too low, and misses). The 14 free-energy barriers to a layer's decomposition on metals were 51% off, mostly too high, which misses, and is no better than guessing one value for all (rev-vdW-DF2 was 50% off, and misses). The worst was four times too high, in a perfect layer that left its fragments no free site, and 3 more layers gave no value. The 10 chances that a precursor reacts at a collision were 4.2 decades off, too high in 8, which misses, and is no better than guessing one value for all (rev-vdW-DF2 was 4.0 decades off, too high in 8, and misses). About half of those references are our estimates from the dose that saturates a face, whereas the calculation is for its best site. The 12 chances that H₂ or CH₄ reacts at a collision with a metal were 1.6 decades off, too high in 12, which passes (rev-vdW-DF2 was 1.0 decades off, too high in 10, and passes). The 43 full layers' densities were 27% off, which misses. On metals the outcome was right for 42 of 43 molecules that react on heating, and 18 of 27 that leave whole, which misses. Another 5 of its slowest cases hadn't ended. No rate was checked for a precursor of Mo, Ru or Hf, on a native oxide, or for any precursor on a layer.", "The layer is one packing in a small periodic cell, on an ideal slab, and a missing molecule repeats in every cell. A real layer has a range of gaps, and boundaries and dirt, and can spread aside to make room. A co-reactant can also change it, as by hydrolysing a silane's remaining ligands. So these numbers don't say whether a real film grows. No barrier in a layer has been checked against a measurement.", "Forty cases on layers were searched again, from another seed and with twice the effort. In r²SCAN+rVV10, 76 bound states moved by 0.06 eV on average (5% of the binding), and three were lower by 0.2 to 0.9 eV. 126 reactions' tops moved by 0.15 eV (13% of their mean distance from the gas's level): 12 were lower by 0.2 to 1.3 eV, and 14 higher by 0.2 to 1.0. So the fastest rate at 250 °C moved over a hundredfold on 17 of 75 faces. Both searches share their potentials and their rules for sites, and can miss the same path.", "Outside the rates, energies are electronic ones, extrapolated to no smearing, with no zero-point, thermal or entropy terms and no spin–orbit coupling. They hold for this slab and coverage, and the slab's size wasn't varied for this case.", "These are calculated steps on ideal slabs, and no forecast of whether or where a film grows, even where the methods agree. A rule that we built on such steps called 22 of 50 published cases of selective deposition rightly (44%), where always saying “no selectivity” gets 25."], "on_the_full_layer": {"the_layer_alone": {"room_above_the_roomiest_site_Å": 2.9, "work_function_eV": 3.36, "dipole_e_Å": 1.52}, "binding": {"value": {"quantity": "adsorption energy of the whole precursor, which is negative where it binds", "eV": {"r²SCAN+rVV10": -1.03, "optB88-vdW": -1.21, "rev-vdW-DF2": -0.87}, "agreement": "The slab's 3 methods with dispersion agree on the sign, and span 0.34 eV, or 33% of r²SCAN+rVV10's value."}, "held_by": "no bond or hydrogen bond, going by distances", "shortest_distances_Å": {"its H to an inhibitor's H": 2.0}, "height_of_its_Hf_above_the_undisturbed_layer's_highest_heavy_atom_Å": 0.3, "bader_charge_of_the_bound_molecule_e": 0.03}, "reactions": [{"sort": "scission of one of its C–H bonds", "equation": "HfCp(NMe₂)₃ → C₁₁H₂₂HfN₃* + H*, by C–H scission", "outcome": "DFT converged a saddle, which in the learned potential leads from the whole precursor to the products.", "doubts": ["Some of these results are doubtful; see the notes after them."], "values": [{"quantity": "energy of the saddle, from the layer and the gas apart", "eV": {"r²SCAN+rVV10": 0.56, "optB88-vdW": 0.18, "rev-vdW-DF2": 0.6}, "agreement": "The slab's 3 methods with dispersion agree on the sign, and span 0.42 eV, or 75% of r²SCAN+rVV10's value."}, {"quantity": "barrier, from the bound precursor to the saddle", "eV": {"r²SCAN+rVV10": 1.59, "optB88-vdW": 1.39, "rev-vdW-DF2": 1.46}, "agreement": "The slab's 3 methods with dispersion span 0.20 eV, or 13% of r²SCAN+rVV10's value."}, {"quantity": "that top less the same reaction's on the clean face, each from its own reactants apart, in its own cell and at its own best site, which needn't be the same one", "eV": {"r²SCAN+rVV10": 3.62, "optB88-vdW": 2.35, "rev-vdW-DF2": 2.93}, "agreement": "The slab's 3 methods with dispersion agree on the sign, and span 1.27 eV, or 35% of r²SCAN+rVV10's value."}, {"quantity": "reaction energy with all the products on the surface, from the layer and the gas apart", "eV": {"r²SCAN+rVV10": 0.25, "optB88-vdW": -0.11, "rev-vdW-DF2": 0.33}, "agreement": "The slab's 3 methods with dispersion disagree on the sign, and span 0.44 eV, or 176% of r²SCAN+rVV10's value."}], "states": [{"state": "the reaction's top", "energy_eV": 0.56, "lengths_Å": {"C168–H171": 1.67, "H171–Ru97": 2.1, "C168–Ru96": 2.47}, "height_of_its_Hf_above_the_undisturbed_layer's_highest_heavy_atom_Å": -0.3, "bonded_neighbours_Å": {"Ru96": "H171 1.74, C168 2.47, 9 Ru at 2.60 to 2.76", "Ru97": "9 Ru at 2.56 to 2.73", "C168": "H173 1.08, H172 1.10, N169 1.37, Ru96 2.47", "H171": "Ru96 1.74"}, "bader_charges_e": {"Ru96": 0.07, "Ru97": 0.02, "C168": 0.37, "H171": -0.14}, "work_function_eV": 3.01, "dipole_e_Å": 1.83}, {"state": "the products on the surface", "energy_eV": 0.25, "lengths_Å": {"C168–H171": 2.31, "H171–Ru97": 1.8, "C168–Ru96": 2.23}, "height_of_its_Hf_above_the_undisturbed_layer's_highest_heavy_atom_Å": -0.5, "bonded_neighbours_Å": {"Ru96": "H171 1.81, C168 2.23, 9 Ru at 2.64 to 2.74", "Ru97": "H171 1.80, 9 Ru at 2.56 to 2.75", "C168": "H172 1.09, H173 1.09, N169 1.42, Ru96 2.23", "H171": "Ru97 1.80, Ru96 1.81, Ru92 1.89"}, "bader_charges_e": {"Ru96": 0.17, "Ru97": 0.05, "C168": 0.25, "H171": -0.23}, "work_function_eV": 3.27, "dipole_e_Å": 1.6}], "notes_on_the_results": {"doubts": ["The search moved inhibitors by up to 4.6 Å across the face, and the energies include that. No barrier to those moves was calculated, so the layer may block more than this shows."]}}, {"sort": "scission of its Hf–NMe₂ bond", "equation": "HfCp(NMe₂)₃ → Hf(C₅H₅)(NMe₂)₂* + NMe₂*", "outcome": "DFT converged a saddle.", "doubts": ["Some of these results are doubtful; see the notes after them."], "values": [{"quantity": "energy of the saddle, from the layer and the gas apart", "eV": {"r²SCAN+rVV10": 1.66, "optB88-vdW": 1.62, "rev-vdW-DF2": 1.98}, "agreement": "The slab's 3 methods with dispersion agree on the sign, and span 0.36 eV, or 22% of r²SCAN+rVV10's value."}, {"quantity": "barrier, from the bound precursor to the saddle", "eV": {"r²SCAN+rVV10": 2.69, "optB88-vdW": 2.83, "rev-vdW-DF2": 2.84}, "agreement": "The slab's 3 methods with dispersion span 0.15 eV, or 6% of r²SCAN+rVV10's value."}, {"quantity": "that top less the same reaction's on the clean face, each from its own reactants apart, in its own cell and at its own best site, which needn't be the same one", "eV": {"r²SCAN+rVV10": 4.15, "optB88-vdW": 3.33, "rev-vdW-DF2": 3.75}, "agreement": "The slab's 3 methods with dispersion agree on the sign, and span 0.82 eV, or 20% of r²SCAN+rVV10's value."}, {"quantity": "reaction energy with all the products on the surface, from the layer and the gas apart", "eV": {"r²SCAN+rVV10": 0.04, "optB88-vdW": 0.01, "rev-vdW-DF2": 0.28}, "agreement": "The slab's 3 methods with dispersion agree on the sign, and span 0.27 eV, about a value near zero."}], "states": [{"state": "the reaction's top", "energy_eV": 1.66, "lengths_Å": {"Hf157–N169": 3.06, "N169–Ru79": 2.18}, "height_of_its_Hf_above_the_undisturbed_layer's_highest_heavy_atom_Å": -1.1, "bonded_neighbours_Å": {"Ru79": "N169 2.18, 9 Ru at 2.63 to 2.78", "Hf157": "N178 2.03, N187 2.05, O103 2.13, C161 2.55, C160 2.56, C162 2.58, C159 2.61, C158 2.63", "N169": "C170 1.44, C168 1.45, Ru79 2.18"}, "bader_charges_e": {"Ru79": 0.19, "Hf157": 2.4, "N169": -1.08}, "work_function_eV": 2.94, "dipole_e_Å": 1.88}, {"state": "the products on the surface", "energy_eV": 0.04, "lengths_Å": {"Hf157–N169": 5.12, "N169–Ru79": 2.15}, "height_of_its_Hf_above_the_undisturbed_layer's_highest_heavy_atom_Å": 0.0, "bonded_neighbours_Å": {"Ru79": "N169 2.15, 9 Ru at 2.53 to 2.78", "Hf157": "N187 2.01, N178 2.03, O103 2.02, C159 2.47, C158 2.48, C160 2.51, C162 2.56, C161 2.58, C188 2.87", "N169": "C170 1.45, C168 1.46, Ru79 2.15, Ru78 2.20"}, "bader_charges_e": {"Ru79": 0.2, "Hf157": 2.39, "N169": -1.07}, "work_function_eV": 2.72, "dipole_e_Å": 2.07}], "notes_on_the_results": {"doubts": ["Its saddle wasn't followed down to the reactants and the products.", "The search moved inhibitors by up to 3.7 Å across the face, and the energies include that. No barrier to those moves was calculated, so the layer may block more than this shows."]}}, {"sort": "an attack at the inhibitor's own O–H", "equation": "[C₅H₆O₂]H* + HfCp(NMe₂)₃ → [C₅H₆O₂]Hf(C₅H₅)(NMe₂)₂* + HNMe₂", "outcome": "DFT converged a saddle, which in the learned potential leads from the whole precursor to the products. On the way in between the inhibitors, the potential found no hump that lay above both its own top of the reaction and a level 1.1 eV under the gas.", "values": [{"quantity": "energy of the saddle, from the layer and the gas apart", "eV": {"r²SCAN+rVV10": -0.27, "optB88-vdW": -0.31, "rev-vdW-DF2": -0.03}, "agreement": "The slab's 3 methods with dispersion agree on the sign, and span 0.28 eV, or 104% of r²SCAN+rVV10's value."}, {"quantity": "barrier, from the bound precursor to the saddle", "eV": {"r²SCAN+rVV10": 0.76, "optB88-vdW": 0.9, "rev-vdW-DF2": 0.84}, "agreement": "The slab's 3 methods with dispersion span 0.14 eV, or 18% of r²SCAN+rVV10's value."}, {"quantity": "reaction energy with all the products on the surface, from the layer and the gas apart", "eV": {"r²SCAN+rVV10": -0.82, "optB88-vdW": -1.24, "rev-vdW-DF2": -0.71}, "agreement": "The slab's 3 methods with dispersion agree on the sign, and span 0.53 eV, or 65% of r²SCAN+rVV10's value."}, {"quantity": "reaction energy with its last product in the gas, from the layer and the gas apart", "eV": {"r²SCAN+rVV10": -0.48, "optB88-vdW": -0.74, "rev-vdW-DF2": -0.37}, "agreement": "The slab's 3 methods with dispersion agree on the sign, and span 0.37 eV, or 77% of r²SCAN+rVV10's value."}], "states": [{"state": "the reaction's top", "energy_eV": -0.27, "lengths_Å": {"H156–N169": 1.39, "Hf157–O149": 4.17, "O149–H156": 1.16, "Hf157–N169": 2.16}, "height_of_its_Hf_above_the_undisturbed_layer's_highest_heavy_atom_Å": 0.5, "bonded_neighbours_Å": {"O149": "H156 1.16, C147 1.39, Ru92 2.26", "H156": "O149 1.16", "Hf157": "N187 2.03, N178 2.04, N169 2.16, C162 2.50, C161 2.52, C158 2.52, C159 2.56, C160 2.56", "N169": "C168 1.48, C170 1.48, Hf157 2.16"}, "bader_charges_e": {"O149": -1.17, "H156": 0.58, "Hf157": 2.36, "N169": -1.21}, "work_function_eV": 2.43, "dipole_e_Å": 2.32}, {"state": "the products on the surface", "energy_eV": -0.82, "lengths_Å": {"H156–N169": 1.03, "Hf157–O149": 2.18, "O149–H156": 2.38, "Hf157–N169": 2.32}, "height_of_its_Hf_above_the_undisturbed_layer's_highest_heavy_atom_Å": 0.2, "bonded_neighbours_Å": {"O149": "C147 1.28, Hf157 2.18", "H156": "N169 1.03", "Hf157": "N178 2.06, N187 2.09, N169 2.32, O149 2.18, C160 2.47, C161 2.49, C159 2.52, C162 2.55, C158 2.58", "N169": "H156 1.03, C168 1.47, C170 1.48, Hf157 2.32"}, "bader_charges_e": {"O149": -1.28, "H156": 0.46, "Hf157": 2.42, "N169": -1.15}, "work_function_eV": 3.04, "dipole_e_Å": 1.81}, {"state": "the surface without what leaves", "energy_eV": -0.48, "lengths_Å": {"Hf157–O149": 1.98}, "height_of_its_Hf_above_the_undisturbed_layer's_highest_heavy_atom_Å": -0.8, "bonded_neighbours_Å": {"O149": "C147 1.37, Hf157 1.98", "Hf157": "O149 1.98, N187 2.02, N178 2.05, C161 2.50, C162 2.53, C160 2.53, C158 2.55, C159 2.56"}, "bader_charges_e": {"O149": -1.23, "Hf157": 2.4}, "work_function_eV": 3.2, "dipole_e_Å": 1.66}], "positions_Å": {"the reaction's top": "Ru92 5.36 7.79 12.35; C147 4.86 5.89 14.43; O149 5.17 7.25 14.54; H156 4.79 7.65 15.56; Hf157 5.58 8.31 18.55; C158 5.00 6.14 19.70; C159 5.55 5.75 18.46; C160 6.91 6.12 18.45; C161 7.20 6.75 19.68; C162 6.02 6.76 20.46; H163 3.97 6.00 20.01; H164 5.02 5.25 17.66; H165 7.61 5.97 17.64; H166 8.16 7.16 19.97; H167 5.91 7.17 21.45; C168 3.13 7.47 17.17; N169 4.37 8.18 16.77; C170 4.04 9.56 16.31; H171 2.90 7.60 18.24; H172 2.27 7.84 16.61; H173 3.22 6.40 16.98; H174 4.90 10.22 16.41; H175 3.75 9.52 15.25; H176 3.21 9.99 16.88; C177 7.17 10.89 18.33; N178 7.22 9.44 18.15; C179 8.60 9.05 17.87; H180 6.15 11.24 18.46; H181 7.76 11.20 19.20; H182 7.59 11.41 17.46; H183 9.25 9.26 18.74; H184 8.67 8.00 17.62; H185 9.00 9.62 17.03; C186 5.24 10.08 20.86; N187 4.50 9.57 19.72; C188 3.11 9.96 19.80; H189 4.83 9.71 21.81; H190 6.29 9.79 20.82; H191 5.21 11.18 20.90; H192 2.54 9.58 18.95; H193 3.01 11.05 19.80; H194 2.64 9.58 20.72"}}], "rates": {"celsius": [150, 250, 350], "gas_pressure_Pa": 10, "log10_collisions_with_a_site_per_second": [4.1, 4.1, 4.0], "the_whole_molecule": {"vibrations": "estimated", "entropy_of_adsorption_J_per_mol_K_at_250_C_and_1_bar": -215, "desorption": {"log10_prefactor_per_second_at_250_C": 19.1, "arrhenius_activation_energy_eV_at_250_C": {"r²SCAN+rVV10": 0.92, "rev-vdW-DF2": 0.75, "optB88-vdW": 1.1}, "log10_rate_constant_per_second": {"r²SCAN+rVV10": [8.2, 10.3, 11.7], "rev-vdW-DF2": [10.1, 11.8, 13.0], "optB88-vdW": [6.0, 8.5, 10.2], "spread": [4.1, 3.3, 2.8]}}, "log10_share_of_sites_taken_if_it_did_not_react": {"r²SCAN+rVV10": [-4.0, -6.2, -7.6], "rev-vdW-DF2": [-6.0, -7.8, -9.0], "optB88-vdW": [-1.9, -4.5, -6.2], "spread": [4.1, 3.3, 2.8]}}, "reactions": [{"equation": "HfCp(NMe₂)₃ → C₁₁H₂₂HfN₃* + H*, by C–H scission", "note": "By r²SCAN+rVV10 at 150 °C its H could return within a second, so its rate holds only if that H is carried off.", "vibrations": "estimated", "over_its_transition_state_from_the_bound_molecule": {"log10_prefactor_per_second_at_250_C": 11.8, "log10_rate_constant_per_second": {"r²SCAN+rVV10": [-4.8, -1.7, 0.5], "rev-vdW-DF2": [-3.3, -0.4, 1.6], "optB88-vdW": [-2.4, 0.3, 2.1], "spread": [2.4, 2.0, 1.6]}}, "log10_rate_per_site_per_second_if_it_were_the_only_reaction": {"r²SCAN+rVV10": [-8.9, -7.9, -7.1], "rev-vdW-DF2": [-9.3, -8.2, -7.4], "optB88-vdW": [-4.3, -4.2, -4.1], "spread": [5.0, 4.0, 3.3]}}, {"equation": "HfCp(NMe₂)₃ → Hf(C₅H₅)(NMe₂)₂* + NMe₂*", "vibrations": "estimated", "over_its_transition_state_from_the_bound_molecule": {"log10_prefactor_per_second_at_250_C": 9.5, "log10_rate_constant_per_second": {"r²SCAN+rVV10": [-21.3, -15.4, -11.4], "rev-vdW-DF2": [-23.1, -16.8, -12.6], "optB88-vdW": [-22.9, -16.7, -12.5], "spread": [1.8, 1.4, 1.2]}}, "log10_rate_per_site_per_second_if_it_were_the_only_reaction": {"r²SCAN+rVV10": [-25.3, -21.6, -19.0], "rev-vdW-DF2": [-29.1, -24.6, -21.6], "optB88-vdW": [-24.8, -21.2, -18.7], "spread": [4.3, 3.4, 2.9]}}, {"equation": "[C₅H₆O₂]H* + HfCp(NMe₂)₃ → [C₅H₆O₂]Hf(C₅H₅)(NMe₂)₂* + HNMe₂, where the inhibitor's group is in square brackets", "vibrations": "estimated", "over_its_transition_state_from_the_bound_molecule": {"log10_prefactor_per_second_at_250_C": 11.0, "arrhenius_activation_energy_eV_at_250_C": {"r²SCAN+rVV10": 0.57, "rev-vdW-DF2": 0.65, "optB88-vdW": 0.71}, "log10_rate_constant_per_second": {"r²SCAN+rVV10": [4.2, 5.5, 6.4], "rev-vdW-DF2": [3.2, 4.7, 5.7], "optB88-vdW": [2.5, 4.1, 5.2], "spread": [1.7, 1.4, 1.2]}}, "log10_reverse_rate_constant_per_second": {"r²SCAN+rVV10": [8.4, 9.4, 10.1], "rev-vdW-DF2": [6.9, 8.1, 9.0], "optB88-vdW": [4.0, 5.8, 7.1], "spread": [4.4, 3.6, 3.0]}, "desorption_of_its_by_product": "at once", "log10_chance_that_a_colliding_molecule_reacts_before_it_leaves": {"r²SCAN+rVV10": [-4.0, -4.8, -5.3], "rev-vdW-DF2": [-6.9, -7.1, -7.3], "optB88-vdW": [-3.5, -4.4, -5.0], "spread": [3.4, 2.7, 2.3]}, "log10_rate_per_site_per_second_if_it_were_the_only_reaction": {"r²SCAN+rVV10": [0.1, -0.7, -1.3], "rev-vdW-DF2": [-2.8, -3.1, -3.2], "optB88-vdW": [0.6, -0.4, -1.0], "spread": [3.4, 2.7, 2.2]}}]}}, "on_the_layer_with_one_molecule_missing": {"the_layer_alone": {"room_above_the_roomiest_site_Å": 3.1, "work_function_eV": 3.71, "dipole_e_Å": 1.23}, "binding": {"value": {"quantity": "adsorption energy of the whole precursor, which is negative where it binds", "eV": {"r²SCAN+rVV10": -1.21, "optB88-vdW": -1.25, "rev-vdW-DF2": -0.94}, "agreement": "The slab's 3 methods with dispersion agree on the sign, and span 0.31 eV, or 26% of r²SCAN+rVV10's value."}, "held_by": "no bond or hydrogen bond, going by distances", "shortest_distances_Å": {"its H to the face's Ru": 2.44}, "height_of_its_Hf_above_the_undisturbed_layer's_highest_heavy_atom_Å": 2.5, "bader_charge_of_the_bound_molecule_e": 0.04}, "reactions": [{"sort": "scission of one of its C–H bonds", "equation": "HfCp(NMe₂)₃ → C₁₁H₂₂HfN₃* + H*, by C–H scission", "outcome": "DFT converged a saddle, which in the learned potential leads from the whole precursor to the products. On the way in between the inhibitors, the potential found no hump that lay above both its own top of the reaction and a level 1.1 eV under the gas.", "values": [{"quantity": "energy of the saddle, from the layer and the gas apart", "eV": {"r²SCAN+rVV10": -0.55, "optB88-vdW": -0.5, "rev-vdW-DF2": -0.3}, "agreement": "The slab's 3 methods with dispersion agree on the sign, and span 0.25 eV, or 45% of r²SCAN+rVV10's value."}, {"quantity": "barrier, from the bound precursor to the saddle", "eV": {"r²SCAN+rVV10": 0.66, "optB88-vdW": 0.75, "rev-vdW-DF2": 0.64}, "agreement": "The slab's 3 methods with dispersion span 0.11 eV, or 17% of r²SCAN+rVV10's value."}, {"quantity": "that top less the same reaction's on the clean face, each from its own reactants apart, in its own cell and at its own best site, which needn't be the same one", "eV": {"r²SCAN+rVV10": 2.5, "optB88-vdW": 1.68, "rev-vdW-DF2": 2.04}, "agreement": "The slab's 3 methods with dispersion agree on the sign, and span 0.82 eV, or 33% of r²SCAN+rVV10's value."}, {"quantity": "reaction energy with all the products on the surface, from the layer and the gas apart", "eV": {"r²SCAN+rVV10": -1.19, "optB88-vdW": -0.86, "rev-vdW-DF2": -0.79}, "agreement": "The slab's 3 methods with dispersion agree on the sign, and span 0.40 eV, or 34% of r²SCAN+rVV10's value."}], "states": [{"state": "the reaction's top", "energy_eV": -0.55, "lengths_Å": {"C154–H157": 1.65, "H157–Ru80": 1.77, "C154–Ru80": 2.5}, "height_of_its_Hf_above_the_undisturbed_layer's_highest_heavy_atom_Å": 2.4, "bonded_neighbours_Å": {"Ru80": "H157 1.77, C154 2.50, 9 Ru at 2.61 to 2.72", "C154": "H159 1.08, H158 1.09, N155 1.38, Ru80 2.50", "H157": "Ru80 1.77"}, "bader_charges_e": {"Ru80": 0.05, "C154": 0.35, "H157": -0.14}, "work_function_eV": 3.08, "dipole_e_Å": 1.77}, {"state": "the products on the surface", "energy_eV": -1.19, "lengths_Å": {"C154–H157": 2.8, "H157–Ru80": 3.19, "C154–Ru80": 2.42}, "height_of_its_Hf_above_the_undisturbed_layer's_highest_heavy_atom_Å": 2.1, "bonded_neighbours_Å": {"Ru80": "H159 1.95, C154 2.42, 9 Ru at 2.55 to 2.74", "C154": "H159 1.15, H158 1.20, N155 1.42, Ru84 2.20, Ru79 2.31, Ru80 2.42", "H157": "Ru84 1.83, Ru85 1.85, Ru89 1.86"}, "bader_charges_e": {"Ru80": 0.04, "C154": 0.12, "H157": -0.26}, "work_function_eV": 3.22, "dipole_e_Å": 1.65}]}, {"sort": "scission of its Hf–NMe₂ bond", "equation": "HfCp(NMe₂)₃ → Hf(C₅H₅)(NMe₂)₂* + NMe₂*"}, {"sort": "an attack at the inhibitor's own O–H", "equation": "[C₅H₆O₂]H* + HfCp(NMe₂)₃ → [C₅H₆O₂]Hf(C₅H₅)(NMe₂)₂* + HNMe₂", "outcome": "DFT converged a saddle, which in the learned potential leads from the whole precursor to the products. On the way in between the inhibitors, the potential found no hump that lay above both its own top of the reaction and a level 1.1 eV under the gas.", "values": [{"quantity": "energy of the saddle, from the layer and the gas apart", "eV": {"r²SCAN+rVV10": -0.93, "optB88-vdW": -1.01, "rev-vdW-DF2": -0.66}, "agreement": "The slab's 3 methods with dispersion agree on the sign, and span 0.35 eV, or 38% of r²SCAN+rVV10's value."}, {"quantity": "barrier, from the bound precursor to the saddle", "eV": {"r²SCAN+rVV10": 0.28, "optB88-vdW": 0.24, "rev-vdW-DF2": 0.27}, "agreement": "The slab's 3 methods with dispersion span 0.04 eV, or 14% of r²SCAN+rVV10's value."}, {"quantity": "reaction energy with all the products on the surface, from the layer and the gas apart", "eV": {"r²SCAN+rVV10": -1.31, "optB88-vdW": -1.53, "rev-vdW-DF2": -1.09}, "agreement": "The slab's 3 methods with dispersion agree on the sign, and span 0.44 eV, or 34% of r²SCAN+rVV10's value."}, {"quantity": "reaction energy with its last product in the gas, from the layer and the gas apart", "eV": {"r²SCAN+rVV10": -0.96, "optB88-vdW": -0.98, "rev-vdW-DF2": -0.72}, "agreement": "The slab's 3 methods with dispersion agree on the sign, and span 0.26 eV, or 27% of r²SCAN+rVV10's value."}], "states": [{"state": "the reaction's top", "energy_eV": -0.93, "lengths_Å": {"H128–N155": 2.01, "Hf143–O121": 3.61, "O121–H128": 0.99, "Hf143–N155": 2.09}, "height_of_its_Hf_above_the_undisturbed_layer's_highest_heavy_atom_Å": 2.4, "bonded_neighbours_Å": {"O121": "H128 0.99, C119 1.42, Ru100 2.17", "H128": "O121 0.99", "Hf143": "N164 2.03, N173 2.04, N155 2.09, C146 2.51, C145 2.51, C144 2.52, C148 2.54, C147 2.54", "N155": "C156 1.46, C154 1.46, Hf143 2.09"}, "bader_charges_e": {"O121": -1.17, "H128": 0.62, "Hf143": 2.36, "N155": -1.26}, "work_function_eV": 3.24, "dipole_e_Å": 1.63}, {"state": "the products on the surface", "energy_eV": -1.31, "lengths_Å": {"H128–N155": 1.03, "Hf143–O121": 2.23, "O121–H128": 2.21, "Hf143–N155": 2.41}, "height_of_its_Hf_above_the_undisturbed_layer's_highest_heavy_atom_Å": 2.3, "bonded_neighbours_Å": {"O121": "C119 1.26, Hf143 2.23", "H128": "N155 1.03", "Hf143": "N164 2.03, N173 2.09, N155 2.41, O121 2.23, C145 2.49, C144 2.50, C146 2.51, C147 2.51, C148 2.52, C163 2.81", "N155": "H128 1.03, C156 1.47, C154 1.48, Hf143 2.41"}, "bader_charges_e": {"O121": -1.28, "H128": 0.43, "Hf143": 2.42, "N155": -1.12}, "work_function_eV": 3.1, "dipole_e_Å": 1.76}, {"state": "the surface without what leaves", "energy_eV": -0.96, "lengths_Å": {"Hf143–O121": 2.1}, "height_of_its_Hf_above_the_undisturbed_layer's_highest_heavy_atom_Å": 1.2, "bonded_neighbours_Å": {"O121": "C119 1.37, Hf143 2.10, Ru100 2.22", "Hf143": "N164 2.03, N173 2.07, O121 2.10, C144 2.49, C148 2.49, C145 2.50, C147 2.51, C146 2.53, C163 2.83"}, "bader_charges_e": {"O121": -1.24, "Hf143": 2.39}, "work_function_eV": 3.23, "dipole_e_Å": 1.64}], "positions_Å": {"the reaction's top": "Ru100 -4.03 10.14 12.31; C119 -5.38 8.97 14.44; O121 -4.32 9.92 14.45; H128 -3.64 9.68 15.14; Hf143 -3.79 11.77 17.50; C144 -2.25 13.28 16.20; C145 -2.99 12.54 15.25; C146 -4.35 12.93 15.35; C147 -4.44 13.94 16.34; C148 -3.15 14.15 16.87; H149 -1.19 13.19 16.37; H150 -2.58 11.76 14.61; H151 -5.18 12.50 14.79; H152 -5.34 14.43 16.66; H153 -2.89 14.83 17.67; C154 -3.66 8.66 17.59; N155 -3.05 9.87 17.05; C156 -1.61 9.66 16.88; H157 -4.75 8.75 17.62; H158 -3.41 7.79 16.98; H159 -3.31 8.45 18.62; H160 -1.13 10.55 16.47; H161 -1.12 9.41 17.83; H162 -1.42 8.83 16.19; C163 -6.05 10.75 19.05; N164 -5.78 11.59 17.89; C165 -7.01 12.14 17.36; H166 -5.13 10.39 19.50; H167 -6.60 11.30 19.82; H168 -6.66 9.88 18.77; H169 -6.83 12.67 16.42; H170 -7.74 11.35 17.16; H171 -7.47 12.84 18.07; C172 -3.71 12.98 20.35; N173 -3.04 12.17 19.36; C174 -1.62 12.09 19.61; H175 -4.78 13.06 20.14; H176 -3.60 12.54 21.36; H177 -3.30 14.00 20.40; H178 -1.15 13.09 19.64; H179 -1.11 11.51 18.83; H180 -1.41 11.60 20.57"}}], "rates": {"celsius": [150, 250, 350], "gas_pressure_Pa": 10, "log10_collisions_with_a_site_per_second": [4.1, 4.1, 4.0], "the_whole_molecule": {"vibrations": "estimated", "entropy_of_adsorption_J_per_mol_K_at_250_C_and_1_bar": -215, "desorption": {"log10_prefactor_per_second_at_250_C": 19.1, "arrhenius_activation_energy_eV_at_250_C": {"r²SCAN+rVV10": 1.1, "rev-vdW-DF2": 0.82, "optB88-vdW": 1.13}, "log10_rate_constant_per_second": {"r²SCAN+rVV10": [6.0, 8.6, 10.2], "rev-vdW-DF2": [9.3, 11.2, 12.4], "optB88-vdW": [5.6, 8.2, 9.9], "spread": [3.7, 3.0, 2.5]}}, "log10_share_of_sites_taken_if_it_did_not_react": {"r²SCAN+rVV10": [-1.9, -4.5, -6.2], "rev-vdW-DF2": [-5.1, -7.1, -8.4], "optB88-vdW": [-1.5, -4.1, -5.9], "spread": [3.6, 3.0, 2.5]}}, "reactions": [{"equation": "HfCp(NMe₂)₃ → C₁₁H₂₂HfN₃* + H*, by C–H scission", "note": "By r²SCAN+rVV10 at 150 °C its H could return within a second, so its rate holds only if that H is carried off.", "vibrations": "estimated", "over_its_transition_state_from_the_bound_molecule": {"log10_prefactor_per_second_at_250_C": 12.1, "log10_rate_constant_per_second": {"r²SCAN+rVV10": [6.5, 7.6, 8.3], "rev-vdW-DF2": [6.7, 7.7, 8.4], "optB88-vdW": [5.4, 6.7, 7.6], "spread": [1.3, 1.0, 0.8]}}, "log10_rate_per_site_per_second_if_it_were_the_only_reaction": {"r²SCAN+rVV10": [4.0, 3.1, 2.1], "rev-vdW-DF2": [1.6, 0.6, 0.0], "optB88-vdW": [3.7, 2.6, 1.7], "spread": [2.4, 2.5, 2.1]}}, {"equation": "HfCp(NMe₂)₃ → Hf(C₅H₅)(NMe₂)₂* + NMe₂*"}, {"equation": "[C₅H₆O₂]H* + HfCp(NMe₂)₃ → [C₅H₆O₂]Hf(C₅H₅)(NMe₂)₂* + HNMe₂, where the inhibitor's group is in square brackets", "vibrations": "estimated", "over_its_transition_state_from_the_bound_molecule": {"log10_prefactor_per_second_at_250_C": 11.8, "arrhenius_activation_energy_eV_at_250_C": {"r²SCAN+rVV10": 0.18, "rev-vdW-DF2": 0.18, "optB88-vdW": 0.15}, "log10_rate_constant_per_second": {"r²SCAN+rVV10": [9.7, 10.1, 10.4], "rev-vdW-DF2": [9.7, 10.1, 10.4], "optB88-vdW": [10.1, 10.4, 10.6], "spread": [0.4, 0.3, 0.2]}}, "log10_reverse_rate_constant_per_second": {"r²SCAN+rVV10": [10.1, 10.9, 11.4], "rev-vdW-DF2": [9.5, 10.4, 11.0], "optB88-vdW": [8.4, 9.5, 10.2], "spread": [1.7, 1.4, 1.2]}, "desorption_of_its_by_product": {"log10_rate_constant_per_second": {"r²SCAN+rVV10": ["at once", "at once", "at once"], "rev-vdW-DF2": ["at once", "at once", "at once"], "optB88-vdW": [12.7, "at once", "at once"]}}, "log10_chance_that_a_colliding_molecule_reacts_before_it_leaves": {"r²SCAN+rVV10": [0.0, 0.0, -0.2], "rev-vdW-DF2": [-0.1, -1.1, -2.0], "optB88-vdW": [0.0, 0.0, -0.1], "spread": [0.1, 1.1, 1.9]}, "log10_rate_per_site_per_second_if_it_were_the_only_reaction": {"r²SCAN+rVV10": [4.1, 4.1, 3.8], "rev-vdW-DF2": [4.0, 3.0, 2.0], "optB88-vdW": [4.1, 4.1, 4.0], "spread": [0.1, 1.1, 2.0]}}]}}, "run_times": ["annealing of the layer with the learned potential PET-MAD and D3(BJ), 2 runs (142 to 156 atoms): 368 to 1,470 s each on 16 vCPUs (AMD EPYC).", "search for the precursor's poses on the layer with the learned potential PET-MAD and D3(BJ), 2 runs (180 to 194 atoms): 656 to 1,721 s each on 16 vCPUs (AMD EPYC, Intel Xeon).", "search for the precursor's reaction in the layer with the learned potential PET-MAD and D3(BJ), 6 runs (180 to 194 atoms): 2,583 to 3,632 s each on 16 vCPUs (AMD EPYC).", "r²SCAN+rVV10 relaxation of a molecule in the DFT code, with the learned potential PET-MAD choosing the steps (38 atoms): 79 s on 16 vCPUs (AMD EPYC).", "r²SCAN+rVV10 single point of a molecule in the DFT code, with a search for lower electronic states (38 atoms): 49 s on 16 vCPUs (AMD EPYC).", "r²SCAN+rVV10 relaxation, with the learned potential PET-MAD choosing the steps, 23 runs (142 to 194 atoms): 108 to 1,146 s each on 16 vCPUs (AMD EPYC, Intel Xeon).", "anneals by molecular dynamics, and relaxations with a learned potential, and not DFT, 12 runs (180 to 194 atoms): 152 to 181 s each on one shared H100.", "r²SCAN+rVV10 single point, with a search for lower electronic states, 14 runs (142 to 194 atoms): 1,557 to 3,763 s each on 16 vCPUs (AMD EPYC, Intel Xeon).", "r²SCAN+rVV10 search for a saddle in the DFT code, with the learned potential PET-MAD choosing the steps, 12 runs (180 to 194 atoms): 397 to 5,128 s each on 16 vCPUs (AMD EPYC, Intel Xeon).", "a run of the DFT code that needed more memory, 4 runs (194 atoms): 923 to 1,098 s each on 16 vCPUs (AMD EPYC).", "r²SCAN+rVV10 single point, with a search for lower electronic states, 4 runs (194 atoms): 1,195 to 3,264 s each on 32 vCPUs (AMD EPYC, Intel Xeon).", "r²SCAN+rVV10 relaxation of a molecule in the DFT code, with the learned potential PET-MAD choosing the steps (10 atoms): 20 s on 8 vCPUs (AMD EPYC).", "r²SCAN+rVV10 single point of a molecule in the DFT code, with a search for lower electronic states (10 atoms): 21 s on 8 vCPUs (AMD EPYC).", "rev-vdW-DF2 single point, with a search for lower electronic states, 18 runs (142 to 194 atoms): 747 to 4,098 s each on 16 vCPUs (AMD EPYC, Intel Xeon).", "optB88-vdW single point, with a search for lower electronic states, 18 runs (142 to 194 atoms): 774 to 4,029 s each on 16 vCPUs (AMD EPYC, Intel Xeon).", "rev-vdW-DF2 single point of a molecule in the DFT code, with a search for lower electronic states (38 atoms): 27 s on 16 vCPUs (AMD EPYC).", "optB88-vdW single point of a molecule in the DFT code, with a search for lower electronic states (38 atoms): 33 s on 16 vCPUs (AMD EPYC).", "rev-vdW-DF2 single point of a molecule in the DFT code, with a search for lower electronic states (10 atoms): 14 s on 8 vCPUs (AMD EPYC).", "optB88-vdW single point of a molecule in the DFT code, with a search for lower electronic states (10 atoms): 15 s on 8 vCPUs (AMD EPYC)."]}